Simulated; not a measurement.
{"material": "amorphous Nb₀.₉Hf₀.₁O₂.₄₅ on monolayer MoS₂", "family": "amorphous insulators on monolayer channels", "design": {"channel": "MoS2", "host": "Nb", "guest": "Hf", "share": 0.1, "nitrogen": 0}, "what": "one cell of amorphous Nb₀.₉Hf₀.₁O₂.₄₅", "formula": "Hf3Nb26O71", "method": "Quenched from the melt with the learned potential PET-MAD, which also gave the vibrations, and relaxed with its cell in r²SCAN (our DFT code). The gap with vibrations is from one snapshot, so its difference from the gap at rest is noisy. A gap is at Γ. It passes over one filled level for every 20 anions, and up to as many empty ones that are spread over fewer than ten atoms. Our DFT code is version 0.2.0, and VASP is version 6.6.1, in our patched build r10. PET-MAD gives forces in two ways, as the gradient of its energy and by a quicker direct prediction, which needn't agree with it. This cell was quenched with the gradient, and the glasses in the method's own check against measurements with the direct forces. The optical permittivity is from r²SCAN in VASP.", "check_against_measurements": {"summary": "This method failed its check, against 20 barriers for holes by photoemission on MoS₂ and WS₂ of one or more layers. A change of insulator was 1.31 eV off (root mean square), where 0.5 was allowed and predicting no change gives 1.28. The values were 1.0 eV off, and the worst, one each of TiO₂ and ZnO, 2.5 eV. Three changes of channel on silica were 0.95 eV off, against 0.57. Six conduction edges by internal photoemission were from 0.4 eV too low to 1.4 eV too high. These figures are from before hydrogen was tethered to the anions in the melt. The channel's gap, which the barrier for electrons subtracts, is unchecked, as are the density, the permittivity and the bonds.", "properties": {}}, "caveats": ["By our own rule, a cell is partly crystallised if its cations' strongest Bragg peak is over half a perfect crystal's. Glassy ones have 0.15 to 0.4 of it, and some lie between.", "The hybrid's gaps of these glasses can miss those of real films by about 2 eV either way. Silica's is 9.9 eV against a measured 8.9 (Afanas'ev and Stesmans, 2000)."], "quench_ps": 13.8, "partly_crystallised": false, "density_g_cm3": 3.993, "optical_permittivity_zz": 4.032, "gap_ev": {"r2scan": 3.348, "hse06": 4.349, "dielectric_dependent_pbe0": 5.093, "dielectric_dependent_pbe0_with_vibrations": 4.867}, "cations": {"Hf": {"anions_around": 5.333, "median_bond_angstrom": 2.036}, "Nb": {"anions_around": 5.269, "median_bond_angstrom": 1.941}}, "largest_force_left_ev_angstrom": 0.031, "structure_from_learned_potential": {"lattice_angstrom": [[11.943, 0.0, 0.0], [0.0, 11.943, 0.0], [0.0, 0.0, 11.943]], "sites_fractional": [["O", 0.338, 0.0804, 0.9556], ["Nb", 0.4337, 0.5687, 0.637], ["Nb", 0.2034, 0.1104, 0.022], ["Nb", 0.1759, 0.4205, 0.1078], ["O", 0.8948, 0.1038, 0.8335], ["O", 0.8247, 0.2065, 0.6136], ["O", 0.7122, 0.0104, 0.7071], ["Nb", 0.0571, 0.8754, 0.503], ["Nb", 0.9953, 0.7267, 0.7775], ["O", 0.0109, 0.0227, 0.4229], ["O", 0.7699, 0.043, 0.468], ["O", 0.0827, 0.3988, 0.2355], ["Nb", 0.0215, 0.2027, 0.7822], ["Nb", 0.3895, 0.1621, 0.4052], ["O", 0.2328, 0.4939, 0.4559], ["O", 0.1918, 0.9302, 0.9823], ["O", 0.8941, 0.8423, 0.8142], ["O", 0.8805, 0.4299, 0.3914], ["Nb", 0.2829, 0.7855, 0.3386], ["O", 0.5885, 0.8719, 0.4084], ["Nb", 0.8661, 0.444, 0.0536], ["Hf", 0.6473, 0.7202, 0.4776], ["O", 0.3532, 0.8675, 0.4697], ["O", 0.0604, 0.7459, 0.6412], ["O", 0.7204, 0.8308, 0.569], ["O", 0.0179, 0.1592, 0.2436], ["O", 0.313, 0.6551, 0.6126], ["O", 0.6737, 0.3029, 0.4479], ["O", 0.4504, 0.495, 0.4953], ["Nb", 0.3344, 0.9113, 0.9177], ["O", 0.7226, 0.965, 0.9512], ["O", 0.3521, 0.6445, 0.342], ["Nb", 0.6059, 0.5972, 0.1822], ["O", 0.5562, 0.6581, 0.598], ["O", 0.1557, 0.9059, 0.3577], ["O", 0.2206, 0.7737, 0.1922], ["O", 0.645, 0.7527, 0.9138], ["Nb", 0.3801, 0.4788, 0.3495], ["O", 0.4062, 0.8637, 0.2612], ["O", 0.2253, 0.1549, 0.3768], ["O", 0.399, 0.3133, 0.3827], ["O", 0.488, 0.9117, 0.9747], ["Nb", 0.3421, 0.9525, 0.6009], ["O", 0.4603, 0.6156, 0.7973], ["O", 0.6442, 0.6674, 0.3134], ["O", 0.7998, 0.3917, 0.9264], ["Nb", 0.8023, 0.3287, 0.5053], ["O", 0.5075, 0.4943, 0.2571], ["O", 0.5311, 0.0744, 0.4326], ["Hf", 0.6397, 0.9715, 0.5514], ["O", 0.168, 0.2848, 0.768], ["O", 0.5513, 0.5436, 0.0212], ["O", 0.5583, 0.7392, 0.1196], ["O", 0.2907, 0.4491, 0.2116], ["O", 0.4109, 0.09, 0.2674], ["O", 0.1702, 0.7251, 0.4548], ["O", 0.3141, 0.7591, 0.9683], ["O", 0.0185, 0.7916, 0.0871], ["O", 0.7455, 0.5435, 0.1402], ["Nb", 0.5165, 0.9649, 0.2972], ["O", 0.9463, 0.3428, 0.7745], ["O", 0.9178, 0.2248, 0.43], ["O", 0.4949, 0.9406, 0.6315], ["O", 0.9234, 0.6271, 0.2524], ["O", 0.9177, 0.5877, 0.7646], ["Nb", 0.8927, 0.7075, 0.1179], ["Nb", 0.8998, 0.089, 0.533], ["Nb", 0.5839, 0.6121, 0.8892], ["O", 0.0154, 0.4153, 0.031], ["O", 0.239, 0.4408, 0.941], ["Nb", 0.9112, 0.6094, 0.4133], ["O", 0.1526, 0.5276, 0.7049], ["O", 0.1904, 0.038, 0.1648], ["Nb", 0.6214, 0.8624, 0.0411], ["O", 0.1012, 0.7223, 0.8846], ["Nb", 0.2336, 0.4225, 0.7892], ["O", 0.6902, 0.5315, 0.8084], ["O", 0.943, 0.9436, 0.5962], ["Nb", 0.1733, 0.7388, 0.0452], ["O", 0.3716, 0.4312, 0.7145], ["O", 0.2076, 0.262, 0.0767], ["Nb", 0.1247, 0.0643, 0.3048], ["O", 0.8946, 0.6053, 0.0014], ["O", 0.1595, 0.59, 0.0774], ["O", 0.7778, 0.6147, 0.4845], ["O", 0.1766, 0.9261, 0.5879], ["O", 0.6105, 0.9648, 0.1738], ["O", 0.8442, 0.3365, 0.1666], ["Nb", 0.8056, 0.9782, 0.8221], ["O", 0.035, 0.1401, 0.6484], ["O", 0.0942, 0.1339, 0.9134], ["O", 0.782, 0.4304, 0.6327], ["Nb", 0.8323, 0.4586, 0.7744], ["Nb", 0.1659, 0.5931, 0.5477], ["Hf", 0.9542, 0.3107, 0.2854], ["O", 0.0157, 0.5522, 0.5169], ["O", 0.3443, 0.102, 0.5533], ["O", 0.9535, 0.7598, 0.4356], ["O", 0.3194, 0.9163, 0.7649], ["O", 0.7733, 0.8014, 0.1105]]}, "structure_after_r2scan": {"lattice_angstrom": [[12.316, 0.197, 0.112], [0.197, 11.765, 0.321], [0.112, 0.321, 11.744]], "sites_fractional": [["O", 0.3166, 0.0841, 0.9512], ["Nb", 0.4382, 0.5477, 0.6397], ["Nb", 0.1873, 0.1155, 0.0276], ["Nb", 0.1823, 0.429, 0.1135], ["O", 0.8913, 0.0937, 0.8222], ["O", 0.8101, 0.2041, 0.6076], ["O", 0.712, 0.011, 0.6945], ["Nb", 0.0601, 0.8768, 0.5181], ["Nb", 0.9908, 0.715, 0.795], ["O", 0.0102, 0.0264, 0.4306], ["O", 0.7666, 0.0346, 0.4614], ["O", 0.0861, 0.4109, 0.2395], ["Nb", 0.0184, 0.1978, 0.7789], ["Nb", 0.3846, 0.1569, 0.4022], ["O", 0.2436, 0.4799, 0.464], ["O", 0.1857, 0.9236, 0.9854], ["O", 0.8856, 0.8309, 0.8245], ["O", 0.8879, 0.4417, 0.3955], ["Nb", 0.2781, 0.7896, 0.3385], ["O", 0.587, 0.8591, 0.4081], ["Nb", 0.8777, 0.4575, 0.0417], ["Hf", 0.6536, 0.7075, 0.4853], ["O", 0.3528, 0.8799, 0.4604], ["O", 0.0491, 0.7521, 0.6557], ["O", 0.7098, 0.8202, 0.5803], ["O", 0.0242, 0.1732, 0.2438], ["O", 0.3228, 0.641, 0.6139], ["O", 0.6761, 0.3264, 0.4311], ["O", 0.4551, 0.484, 0.4905], ["Nb", 0.3305, 0.9153, 0.9243], ["O", 0.7093, 0.9736, 0.9378], ["O", 0.3434, 0.6411, 0.3417], ["Nb", 0.6232, 0.5989, 0.1839], ["O", 0.5626, 0.6313, 0.5998], ["O", 0.1543, 0.9073, 0.3658], ["O", 0.2085, 0.7774, 0.1986], ["O", 0.6202, 0.7651, 0.9084], ["Nb", 0.3889, 0.4797, 0.346], ["O", 0.4034, 0.8534, 0.2541], ["O", 0.2247, 0.1552, 0.379], ["O", 0.4033, 0.3078, 0.3756], ["O", 0.4781, 0.9226, 0.9831], ["Nb", 0.3437, 0.9481, 0.602], ["O", 0.4655, 0.587, 0.8004], ["O", 0.6607, 0.6478, 0.3229], ["O", 0.8082, 0.3968, 0.9224], ["Nb", 0.7963, 0.3373, 0.4994], ["O", 0.5117, 0.5015, 0.2529], ["O", 0.5245, 0.0662, 0.4272], ["Hf", 0.6346, 0.964, 0.5479], ["O", 0.1623, 0.2744, 0.7798], ["O", 0.5751, 0.5421, 0.023], ["O", 0.5705, 0.7401, 0.1285], ["O", 0.2978, 0.4435, 0.2097], ["O", 0.4011, 0.0819, 0.2652], ["O", 0.1788, 0.7257, 0.4691], ["O", 0.3158, 0.7593, 0.98], ["O", 0.0135, 0.7988, 0.082], ["O", 0.7669, 0.5685, 0.1274], ["Nb", 0.5059, 0.9542, 0.2965], ["O", 0.9385, 0.3347, 0.7595], ["O", 0.904, 0.2264, 0.4225], ["O", 0.4916, 0.9278, 0.6295], ["O", 0.9231, 0.6452, 0.2522], ["O", 0.9294, 0.5739, 0.7526], ["Nb", 0.8886, 0.7177, 0.107], ["Nb", 0.8849, 0.0866, 0.5302], ["Nb", 0.5866, 0.6151, 0.8845], ["O", 0.0206, 0.4237, 0.0249], ["O", 0.2443, 0.4382, 0.9428], ["Nb", 0.9237, 0.6207, 0.4153], ["O", 0.1569, 0.5209, 0.7109], ["O", 0.1832, 0.0315, 0.1711], ["Nb", 0.6166, 0.8742, 0.0333], ["O", 0.1053, 0.7217, 0.8879], ["Nb", 0.2364, 0.4072, 0.7939], ["O", 0.7055, 0.5557, 0.8061], ["O", 0.9375, 0.9464, 0.6087], ["Nb", 0.1697, 0.7505, 0.0455], ["O", 0.3703, 0.4094, 0.7151], ["O", 0.1973, 0.2624, 0.0793], ["Nb", 0.1225, 0.0707, 0.3126], ["O", 0.9081, 0.624, 0.9812], ["O", 0.1602, 0.5934, 0.08], ["O", 0.799, 0.6274, 0.4985], ["O", 0.18, 0.9238, 0.5933], ["O", 0.5993, 0.9651, 0.172], ["O", 0.8502, 0.3552, 0.1669], ["Nb", 0.8034, 0.9741, 0.8114], ["O", 0.0299, 0.1438, 0.6423], ["O", 0.0717, 0.1289, 0.9289], ["O", 0.7664, 0.4304, 0.6305], ["Nb", 0.8308, 0.4601, 0.7652], ["Nb", 0.1765, 0.581, 0.5504], ["Hf", 0.9565, 0.3246, 0.2855], ["O", 0.0324, 0.5517, 0.5096], ["O", 0.3458, 0.1028, 0.5595], ["O", 0.9697, 0.7683, 0.4377], ["O", 0.3201, 0.9134, 0.7696], ["O", 0.7711, 0.8147, 0.0944]]}, "run_times": ["r²SCAN and HSE06 on the channel in our DFT code, 2 runs (3 to 12 atoms): 8 to 30 s each on 16 vCPUs (AMD EPYC, Intel Xeon).", "melt and quench of the film with PET-MAD, 16 runs (119 atoms): 1,902 to 2,332 s each on 4 vCPUs (AMD EPYC).", "relaxation of the sheet on the film with PET-MAD and D3, 16 runs (155 atoms): 272 to 881 s each on 4 vCPUs (AMD EPYC, Intel Xeon).", "r²SCAN+rVV10 relaxation of the stack in our DFT code, 16 runs (155 atoms): 71 to 237 s each on 16 vCPUs (AMD EPYC, Intel Xeon).", "melt, quench and vibrations of the glass with PET-MAD, on its energy's gradient, 6 runs (100 atoms): 2,597 to 3,628 s each on 4 vCPUs (AMD EPYC, Intel Xeon).", "r²SCAN relaxation of the glass in our DFT code, 6 runs (100 atoms): 145 to 1,783 s each on 16 vCPUs (AMD EPYC, Intel Xeon).", "levels of the glass in our DFT code, once with HSE06 and twice with dielectric-dependent PBE0, 6 runs (100 atoms): 257 to 800 s each on 16 vCPUs (AMD EPYC, Intel Xeon)."]}